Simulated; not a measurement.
{"material": "amorphous Si₈₈La₁₂ oxynitride with 63% N", "family": "silicate glasses and oxynitrides", "design": {"base": "Si", "second": "La", "second_percent": 12, "third": null, "third_percent": 0, "fourth": null, "fourth_percent": 0, "nitrogen": 63}, "nominal_atomic_percent": {"La": 4.85, "N": 37.55, "O": 22.05, "Si": 35.55}, "method": "One cell of this glass, which learned potentials quenched from the melt and DFT then relaxed. One cell's values scatter about the glass's. Springs kept the hot anions from pairing. So fast a quench leaves more disorder than a real glass has, and the composition may really crystallise or unmix. VASP then calculated the cells in r²SCAN+rVV10 at one k-point, without spin. A cell counts as relaxed if no force is over 0.15 eV/Å. A learned potential proposes how the ions follow a strain or a field, and directions in which it slides are pinned. That can leave one cell's modulus a fifth too high. The moduli are Voigt's averages, an upper bound. Neighbours are counted within 1.32 times the cation's usual distance to its three nearest anions, and their means are over the cations. The mean bond length averages each kind of bond's median. The formation energy is from the elements' crystals and molecules, whose runs had their own cutoff and k-meshes, with no correction. The electrons' responses are plain r²SCAN's. The spectrum is of independent electrons on a finer mesh, with the empty bands raised by HSE06's shift. Tauc's line is fitted where α is 30,000 to 200,000 per cm, and no gap is given where it ends well below the cells' lowest transitions. The index is at 633 nm, from ε∞ in a finite field, with that spectrum's dispersion.", "check_against_measurements": {"summary": "Against measurements on dense films and bulk glasses of oxides and oxynitrides, this method's mean error, and its root-mean-square error in a change, were: density 1% low and 5% (45 cases); Young's modulus 18% low and 21% (29 cases); index 1% high and 3% (34 cases); dielectric constant κ 3% low and 37% (76 cases); Tauc gap 13% low and 23% (31 cases, and 1 with no value). Over amorphous materials of all sorts, they were 1% high and 2% for 50 bond lengths, and 1% high and 13% for 53 coordination numbers. No formation energy or thermal conductivity was compared.", "properties": {"density": {"bar": "met", "least_change_taken_as_resolved": "12%"}, "Young's modulus": {"bar": "missed, with an error in a change of 21% (23% among films), against a bar of 11% and 64% for predicting no change", "least_change_taken_as_resolved": "26%"}, "refractive index": {"bar": "missed, with an error in a change of 4.1% among films, against a bar of 3.5% and 19% for predicting no change", "least_change_taken_as_resolved": "7%"}, "dielectric constant κ": {"bar": "missed, with an error in a change of 37% (45% among films), against a bar of 15% and 90% for predicting no change", "least_change_taken_as_resolved": "57%"}, "Tauc gap": {"bar": "missed, with an error in a change of 23%, against a bar of 9% and 39% for predicting no change", "least_change_taken_as_resolved": "26%"}, "mean bond length": {"bar": "missed, with an error in a change of 2.7% among films, against a bar of 2% and 22% for predicting no change", "least_change_taken_as_resolved": "4%"}, "mean coordination number": {"bar": "missed, with an error in a change of 13% (15% among films), against a bar of 10% and 69% for predicting no change", "least_change_taken_as_resolved": "17%"}}}, "atoms_in_the_cell": {"La": 5, "N": 39, "O": 23, "Si": 37}, "density_g_per_cm3": 3.325, "youngs_modulus_gpa": 150.056, "mean_coordination": 4.31, "mean_bond_length_angstrom": 1.867, "formation_energy_ev_per_atom": -1.813, "bulk_modulus_gpa": 108.492, "shear_modulus_gpa": 59.101, "failures": [], "structure_from_the_learned_potential": {"cubic_cell_side_angstrom": 10.978, "positions_angstrom": {"La": [[6.344, 7.969, 0.461], [4.694, 5.628, 4.552], [2.623, 9.413, 5.933], [0.909, 1.773, 8.298], [9.366, 4.399, 9.338]], "N": [[8.936, 2.412, 5.21], [4.954, 4.273, 6.562], [2.837, 8.373, 8.096], [7.022, 7.052, 6.837], [7.427, 2.603, 9.89], [8.131, 3.996, 2.916], [8.74, 7.094, 4.984], [0.214, 8.616, 5.521], [4.767, 0.994, 3.433], [9.777, 10.592, 10.096], [7.261, 2.604, 7.306], [8.229, 6.967, 1.728], [6.203, 2.758, 4.322], [2.866, 1.277, 10.021], [8.096, 7.421, 9.418], [3.228, 10.587, 1.344], [2.199, 1.694, 3.205], [9.302, 9.299, 7.573], [4.796, 3.618, 10.337], [7.221, 10.95, 8.354], [0.926, 10.289, 7.506], [0.206, 6.969, 3.408], [2.24, 7.822, 2.137], [9.667, 4.371, 1.008], [7.373, 9.576, 5.559], [6.737, 5.041, 8.607], [6.706, 4.947, 0.525], [2.718, 5.446, 3.152], [3.633, 1.794, 5.763], [1.111, 6.054, 0.911], [10.471, 8.566, 1.073], [0.779, 1.702, 5.603], [10.961, 8.092, 9.24], [9.268, 9.066, 3.472], [10.547, 2.354, 3.11], [7.784, 9.757, 1.247], [8.926, 1.502, 1.215], [1.538, 9.761, 10.249], [7.624, 4.698, 5.807]], "O": [[3.055, 3.126, 8.179], [10.389, 2.197, 10.006], [6.455, 1.432, 1.561], [4.778, 8.35, 2.022], [5.156, 9.445, 7.328], [9.584, 6.345, 7.484], [4.051, 5.788, 0.82], [9.474, 0.981, 7.652], [1.236, 3.381, 1.252], [4.254, 9.743, 9.979], [2.451, 3.854, 5.54], [10.036, 3.382, 7.459], [2.765, 7.254, 5.04], [4.902, 3.58, 2.164], [5.39, 7.527, 9.078], [5.14, 1.641, 8.617], [3.116, 9.942, 3.627], [0.499, 0.856, 1.039], [9.814, 10.956, 5.23], [5.99, 7.438, 4.366], [0.535, 4.515, 9.881], [7.865, 0.394, 3.446], [5.914, 0.595, 6.049]], "Si": [[8.916, 10.655, 8.554], [4.353, 8.77, 8.649], [5.688, 2.24, 2.729], [7.762, 3.492, 4.541], [2.674, 6.113, 1.621], [8.436, 6.125, 6.304], [1.886, 6.765, 3.803], [1.392, 9.027, 8.672], [9.455, 7.774, 8.456], [6.535, 4.152, 7.088], [3.947, 2.389, 9.443], [10.141, 7.895, 4.419], [9.283, 2.987, 2.069], [10.37, 1.689, 4.693], [5.149, 1.523, 5.016], [2.172, 2.281, 4.904], [0.545, 7.433, 1.755], [10.593, 9.795, 6.519], [0.929, 2.034, 2.108], [3.607, 3.332, 6.642], [7.737, 0.396, 1.774], [0.408, 4.564, 0.491], [3.304, 0.452, 2.834], [6.483, 10.324, 6.876], [8.875, 8.579, 1.873], [10.87, 9.266, 10.533], [3.4, 9.081, 2.195], [6.767, 1.653, 8.672], [5.021, 4.467, 0.806], [8.902, 2.378, 6.913], [2.956, 10.696, 10.622], [6.494, 3.969, 10.008], [8.489, 10.245, 4.411], [7.178, 7.879, 5.323], [6.797, 6.814, 8.491], [10.106, 1.042, 0.081], [8.179, 5.291, 1.603]]}}, "structure_relaxed_by_dft": {"cubic_cell_side_angstrom": 10.977, "positions_angstrom": {"La": [[6.33, 7.986, 0.447], [4.697, 5.591, 4.557], [2.62, 9.411, 5.926], [0.907, 1.778, 8.291], [9.366, 4.408, 9.316]], "N": [[8.946, 2.416, 5.204], [4.965, 4.251, 6.561], [2.837, 8.371, 8.09], [7.015, 7.043, 6.832], [7.42, 2.605, 9.911], [8.135, 4.002, 2.916], [8.733, 7.105, 4.984], [0.209, 8.624, 5.52], [4.766, 0.996, 3.439], [9.779, 10.59, 10.095], [7.283, 2.601, 7.319], [8.228, 6.973, 1.729], [6.21, 2.759, 4.324], [2.859, 1.27, 10.003], [8.092, 7.407, 9.415], [3.233, 10.589, 1.339], [2.205, 1.7, 3.197], [9.292, 9.293, 7.574], [4.785, 3.621, 10.348], [7.224, 10.953, 8.364], [0.927, 10.281, 7.511], [0.208, 6.973, 3.411], [2.251, 7.813, 2.121], [9.67, 4.38, 1.004], [7.36, 9.581, 5.557], [6.738, 5.034, 8.61], [6.703, 4.95, 0.529], [2.721, 5.44, 3.164], [3.625, 1.79, 5.764], [1.113, 6.042, 0.914], [10.468, 8.565, 1.076], [0.784, 1.677, 5.587], [10.955, 8.095, 9.241], [9.262, 9.073, 3.473], [10.549, 2.364, 3.102], [7.78, 9.762, 1.244], [8.918, 1.508, 1.209], [1.547, 9.744, 10.256], [7.63, 4.691, 5.81]], "O": [[3.049, 3.127, 8.182], [10.386, 2.2, 10.0], [6.439, 1.427, 1.558], [4.792, 8.372, 2.017], [5.156, 9.447, 7.333], [9.578, 6.349, 7.475], [4.063, 5.803, 0.84], [9.484, 0.97, 7.646], [1.24, 3.375, 1.238], [4.258, 9.734, 9.978], [2.444, 3.862, 5.55], [10.059, 3.376, 7.449], [2.752, 7.254, 5.053], [4.904, 3.59, 2.176], [5.392, 7.526, 9.078], [5.147, 1.66, 8.611], [3.109, 9.942, 3.626], [0.495, 0.853, 1.038], [9.801, 10.953, 5.241], [5.969, 7.423, 4.369], [0.538, 4.511, 9.863], [7.873, 0.408, 3.441], [5.917, 0.613, 6.062]], "Si": [[8.917, 10.648, 8.555], [4.349, 8.762, 8.643], [5.69, 2.239, 2.735], [7.767, 3.495, 4.542], [2.674, 6.105, 1.63], [8.428, 6.127, 6.294], [1.879, 6.744, 3.821], [1.394, 9.018, 8.674], [9.452, 7.773, 8.457], [6.546, 4.141, 7.09], [3.945, 2.391, 9.445], [10.14, 7.901, 4.417], [9.283, 2.991, 2.064], [10.37, 1.681, 4.68], [5.146, 1.527, 5.021], [2.169, 2.288, 4.899], [0.547, 7.43, 1.753], [10.588, 9.794, 6.525], [0.932, 2.032, 2.104], [3.606, 3.329, 6.647], [7.734, 0.4, 1.771], [0.411, 4.561, 0.478], [3.309, 0.453, 2.827], [6.483, 10.333, 6.88], [8.87, 8.585, 1.875], [10.873, 9.265, 10.539], [3.399, 9.081, 2.189], [6.775, 1.659, 8.686], [5.023, 4.473, 0.813], [8.915, 2.372, 6.907], [2.954, 10.692, 10.619], [6.483, 3.967, 10.014], [8.48, 10.247, 4.409], [7.164, 7.884, 5.32], [6.797, 6.804, 8.486], [10.098, 1.042, 0.079], [8.186, 5.298, 1.603]]}}, "run_times": ["melt and quench on the learned potential PET-MAD-S 1.6 (with VASP's single points, to correct its pressure), 6 runs (99 to 104 atoms): 4,505 to 8,112 s each on 4 vCPUs (AMD EPYC, Intel Xeon).", "r²SCAN+rVV10 relaxation in VASP, 6 runs (99 to 104 atoms): 297 to 1,021 s each on 16 vCPUs (AMD EPYC, Intel Xeon).", "r²SCAN response to a field in VASP, 4 runs (99 to 104 atoms): 1,729 to 2,339 s each on 16 vCPUs (AMD EPYC).", "r²SCAN+rVV10 force constants in VASP, 4 runs (99 to 104 atoms): 442 to 887 s each on 16 vCPUs (AMD EPYC).", "r²SCAN+rVV10 elastic constants in VASP, 6 runs (99 to 104 atoms): 739 to 1,247 s each on 16 vCPUs (AMD EPYC, Intel Xeon).", "HSE06 levels in VASP, 4 runs (99 to 104 atoms): 164 to 393 s each on 16 vCPUs (AMD EPYC, Intel Xeon).", "r²SCAN optical spectrum in VASP, 4 runs (99 to 104 atoms): 797 to 1,156 s each on 16 vCPUs (AMD EPYC)."]}